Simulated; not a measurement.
{"material": "amorphous Al₇₈Si₁₆B₆ oxynitride with 35% N", "family": "silicate glasses and oxynitrides", "design": {"base": "Al", "second": "Si", "second_percent": 16, "third": "B", "third_percent": 6, "fourth": null, "fourth_percent": 0, "nitrogen": 35}, "nominal_atomic_percent": {"Al": 33.27, "B": 2.56, "N": 20.07, "O": 37.28, "Si": 6.82}, "method": "The learned potential PET-MAD-S 1.6 cooled 6 melts of about 102 atoms (starting temperature 3800 to 4100 K) at 100 to 110 K/ps, with its pressure corrected to DFT's, to 45% of their starting temperature, and then to 300 K in a few ps. r²SCAN+rVV10 then relaxed each glass's atoms and volume at 0 K. Springs kept the hot anions from pairing. So fast a quench leaves more disorder than a real glass has, and the composition may really crystallise or unmix. VASP then calculated the cells in r²SCAN+rVV10 at one k-point, without spin. A cell counts as relaxed if no force is over 0.15 eV/Å. A learned potential proposes how the ions follow a strain or a field, and directions in which it slides are pinned. That can leave one cell's modulus a fifth too high. The moduli are Voigt's averages, an upper bound. Neighbours are counted within 1.32 times the cation's usual distance to its three nearest anions, and their means are over the cations. The mean bond length averages each kind of bond's median. The formation energy is from the elements' crystals and molecules, whose runs had their own cutoff and k-meshes, with no correction. The electrons' responses are plain r²SCAN's. The spectrum is of independent electrons on a finer mesh, with the empty bands raised by HSE06's shift. Tauc's line is fitted where α is 30,000 to 200,000 per cm, and no gap is given where it ends well below the cells' lowest transitions. The index is at 633 nm, from ε∞ in a finite field, with that spectrum's dispersion.", "check_against_measurements": {"summary": "Against measurements on dense films and bulk glasses of oxides and oxynitrides, this method's mean error, and its root-mean-square error in a change, were: density 1% low and 5% (45 cases); Young's modulus 18% low and 21% (29 cases); index 1% high and 3% (34 cases); dielectric constant κ 3% low and 37% (76 cases); Tauc gap 13% low and 23% (31 cases, and 1 with no value). Over amorphous materials of all sorts, they were 1% high and 2% for 50 bond lengths, and 1% high and 13% for 53 coordination numbers. No formation energy or thermal conductivity was compared.", "properties": {"density": {"bar": "met", "least_change_taken_as_resolved": "12%"}, "Young's modulus": {"bar": "missed, with an error in a change of 21% (23% among films), against a bar of 11% and 64% for predicting no change", "least_change_taken_as_resolved": "26%"}, "refractive index": {"bar": "missed, with an error in a change of 4.1% among films, against a bar of 3.5% and 19% for predicting no change", "least_change_taken_as_resolved": "7%"}, "dielectric constant κ": {"bar": "missed, with an error in a change of 37% (45% among films), against a bar of 15% and 90% for predicting no change", "least_change_taken_as_resolved": "45%"}, "Tauc gap": {"bar": "missed, with an error in a change of 23%, against a bar of 9% and 39% for predicting no change", "least_change_taken_as_resolved": "26%"}, "mean bond length": {"bar": "missed, with an error in a change of 2.7% among films, against a bar of 2% and 22% for predicting no change", "least_change_taken_as_resolved": "4%"}, "mean coordination number": {"bar": "missed, with an error in a change of 13% (15% among films), against a bar of 10% and 69% for predicting no change", "least_change_taken_as_resolved": "17%"}}}, "density_g_per_cm3": {"mean": 3.026, "standard_error": 0.032, "cells": 6}, "youngs_modulus_gpa": {"mean": 176.075, "standard_error": 4.336, "cells": 6}, "refractive_index": {"mean": 1.802, "standard_error": 0.01, "cells": 4}, "static_dielectric_constant": {"mean": 8.679, "standard_error": 0.453, "cells": 4}, "tauc_gap_ev": {"mean": 4.91, "standard_error": 0.037, "cells": 4}, "mean_coordination": {"mean": 4.257, "standard_error": 0.042, "cells": 6}, "mean_bond_length_angstrom": {"mean": 1.8, "standard_error": 0.004, "cells": 6}, "formation_energy_ev_per_atom": {"mean": -2.418, "standard_error": 0.005, "cells": 6}, "reuss_lower_bound_on_youngs_modulus_gpa": 167.391, "neighbours": {"Al": {"N": {"number": 1.67, "median_distance_angstrom": 1.88}, "O": {"number": 2.739, "median_distance_angstrom": 1.818}}, "B": {"N": {"number": 1.5, "median_distance_angstrom": 1.458}, "O": {"number": 1.5, "median_distance_angstrom": 1.399}}, "N": {"Al": {"number": 2.756, "median_distance_angstrom": 1.88}, "B": {"number": 0.195, "median_distance_angstrom": 1.458}, "Si": {"number": 0.675, "median_distance_angstrom": 1.709}}, "O": {"Al": {"number": 2.439, "median_distance_angstrom": 1.818}, "B": {"number": 0.105, "median_distance_angstrom": 1.399}, "Si": {"number": 0.373, "median_distance_angstrom": 1.66}}, "Si": {"N": {"number": 1.976, "median_distance_angstrom": 1.709}, "O": {"number": 2.024, "median_distance_angstrom": 1.66}}}, "spectrum": {"note": "Near and below the gap it includes the defect states that so fast a quench leaves.", "photon_energy_ev": [3.9, 4.4, 4.9, 5.4, 5.9, 6.4, 6.9, 7.4, 7.9], "epsilon_2": [0.001, 0.013, 0.037, 0.11, 0.294, 0.478, 0.822, 1.187, 1.63]}, "notes_on_the_results": {"remarks": ["HSE06's highest filled and lowest empty levels at Γ, which may be a defect's, lie 4.65, 4.40, 4.47, 3.76 eV apart in the cells. It puts the six levels on each side of the gap 0.92 eV further apart, on average, than r²SCAN does.", "Tauc's line is fitted to the cells' mean r²SCAN spectrum of independent electrons, raised by that much, where α is 30,000 to 200,000 cm⁻¹. α first reaches 10,000 cm⁻¹ at 5.10 eV and 100,000 cm⁻¹ at 6.60 eV.", "The cells' own indices are 1.816, 1.821, 1.776, 1.795, and those cells' mean density is 3.040 g/cm³."]}, "run_times": ["melt and quench on the learned potential PET-MAD-S 1.6 (with VASP's single points, to correct its pressure), 6 runs (101 to 103 atoms): 2,644 to 10,735 s each on 4 vCPUs (AMD EPYC, Intel Xeon).", "r²SCAN+rVV10 relaxation in VASP, 6 runs (101 to 103 atoms): 169 to 399 s each on 16 vCPUs (AMD EPYC, Intel Xeon).", "r²SCAN response to a field in VASP, 4 runs (101 to 103 atoms): 342 to 1,022 s each on 16 vCPUs (AMD EPYC, Intel Xeon).", "r²SCAN+rVV10 force constants in VASP, 4 runs (101 to 103 atoms): 384 to 441 s each on 16 vCPUs (AMD EPYC, Intel Xeon).", "r²SCAN+rVV10 elastic constants in VASP, 6 runs (101 to 103 atoms): 538 to 1,034 s each on 16 vCPUs (AMD EPYC, Intel Xeon).", "HSE06 levels in VASP, 4 runs (101 to 103 atoms): 72 to 126 s each on 16 vCPUs (AMD EPYC, Intel Xeon).", "r²SCAN optical spectrum in VASP, 4 runs (101 to 103 atoms): 273 to 388 s each on 16 vCPUs (AMD EPYC, Intel Xeon)."]}